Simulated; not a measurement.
{"formula": "YIrSn", "space_group": "Pnma", "property": "orbital make-up of the electronic states", "method": {"name": "r²SCAN, with Löwdin's projections of the states", "program": "our DFT code", "known_error": "In our tests on 61 crystals, our DFT code and VASP agreed within 0.05 eV on a centre and 1 point on a share nine times in ten, but another choice of orbitals often changes a share by 10 to 60% of itself, and typically moves a centre by 0.1 eV, or by 0.3 for an early metal's d and 0.7 for a metal's p."}, "notes": ["Our DFT code projects the states on free atoms' orbitals, made orthogonal by Löwdin's method, and our own script averages over energy, so counts and shares are approximate.", "A shell's centre is the mean energy of the middle 80% of its filled states, over all its element's atoms, and its marks are the means around their 10% and 90% points. Its count includes its share of the bonds, so a formally empty shell has one too.", "Energies are from the Fermi level, and states are counted down to −12 eV, or −17 for Y 4d, Sn 5s and Sn 5p. A shell may have gaps between its marks, so its centre is a mean and needn't be a level. Weight in a distant band can pull a mark far out, and the centre too.", "Densities of states are of both spins, and are converged to about 5%, except beside narrow peaks and in dips. Those at the Fermi level are averaged over about 0.1 eV, so beside a steep edge they take in its tail.", "The rest of the states lies in shells that aren't named, such as most elements' outer s, or in no orbital, as between the atoms. Most metals' empty p shells aren't projected on, so their neighbours' counts and shares take in part of that weight.", "The d shell of Y is wide enough to take in part of the neighbours' states, so its weight in the filled states and at the Fermi level can be too high.", "These states are calculated without spin–orbit coupling, which would split Ir 5d and Sn 5p."], "values": {"filled_shells": {"Y 4d": {"electrons_per_atom": 2.1, "centre_eV": -2.59, "lower_mark_eV": -6.6, "upper_mark_eV": -0.5}, "Ir 5d": {"electrons_per_atom": 8.2, "centre_eV": -2.58, "lower_mark_eV": -4.1, "upper_mark_eV": -1.3}, "Sn 5s": {"electrons_per_atom": 1.3, "centre_eV": -8.19, "lower_mark_eV": -9.6, "upper_mark_eV": -3.9}, "Sn 5p": {"electrons_per_atom": 2.8, "centre_eV": -3.37, "lower_mark_eV": -5.7, "upper_mark_eV": -0.6}}, "states_at_the_fermi_level_per_eV_per_atom": 0.47, "mean_states_per_eV_per_atom_in_ranges_from_the_fermi_level": {"−1.5 to 0 eV": 0.56, "−0.3 to 0 eV": 0.45, "0 to 0.3 eV": 0.57, "0 to 1.5 eV": 0.43}, "shares_at_the_fermi_level_percent": {"Y 4d": 32, "Sn 5p": 28, "Ir 5d": 27, "Sn 5s": 2, "the rest": 11}, "states_at_the_fermi_level_per_eV_per_atom_of_its_element": {"Y 4d": 0.45, "Ir 5d": 0.39, "Sn 5s": 0.033, "Sn 5p": 0.39}}, "structure": {"cell": {"a": 6.998, "b": 4.549, "c": 7.995}, "sites": [["Y", "4c", 0.0204, 0.25, 0.1888], ["Ir", "4c", 0.2705, 0.25, 0.8973], ["Sn", "4c", 0.1654, 0.25, 0.5739]], "relaxed_in": "r²SCAN", "starting_structure": "a calculated one from the Materials Project"}, "ground_state": {"method": "r²SCAN", "program": "our DFT code", "energy_above_hull_meV_per_atom": 0, "magnetic_order": "none"}, "notes_on_the_results": {"notes": ["Within 1.5 eV of the Fermi level the density of states, per eV and atom and averaged over about 0.1 eV, is highest (0.70) at −0.95 eV. Within 1.5 eV of the Fermi level it is lowest (0.19) at the upper end of that range."]}, "run_times": {"this_property": ["Our DFT code, r²SCAN single point with density of states (12 atoms, 200 k-points, 1,350-point k-mesh for the density of states): 29 s on 16 vCPUs (AMD EPYC)."]}}